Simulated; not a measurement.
{"formula": "ScWN3", "space_group": "P2_1/m", "property": "point defect", "of": {"defect": "W vacancy"}, "method": {"name": "HSE06 supercell at one k-point, with the atoms held where r²SCAN left them after a search in PBEsol, and corrected for its size", "program": "VASP 6.6.1, with our DFT code for the band gap and the permittivities, and pydefect 0.10.1 for the correction"}, "notes": ["Charges from +2 to −6 were calculated, in a supercell of 80 atoms whose images lie 10.6 Å apart. There, at one mean-value k-point, away from Γ, VASP relaxed 71 defect structures with PBEsol, and then, with r²SCAN, the best at each charge that the defect held. A relaxation stops, often at its first step in the second functional, once it is predicted to gain under 4 meV more in the first or 8 meV in the second, and that gain is counted. One that runs out of steps may have up to 50 meV left. The size correction (after Kumagai and Oba) uses a static permittivity of 14 to 24 by axis.", "At a charge of −4 or above, the vacancy's holes can bond the anions around it in many ways. So further starting structures brought those anions together, or moved one towards the empty site. The most promising new structures, if any, were also relaxed in r²SCAN, and count where it finds them clearly lower. A still lower one isn't ruled out.", "Only the nearest neighbours are listed, so longer bonds may be left out.", "The remaining notes are on the crystal's structure and ground state.", "The gap in r²SCAN is typically 20 to 30% too narrow, by our tests."], "caution": "Some of these results are doubtful; see the notes after them.", "values": {"host_band_gap_eV": 2.58, "stable_charges": [2, 0, -1], "further_charges_may_be_stable": true, "transition_levels": [{"charges": "+2/0", "above_valence_band_eV": 1.32, "below_conduction_band_eV": 1.26}, {"charges": "0/-1", "above_valence_band_eV": 2.21, "below_conduction_band_eV": 0.38}]}, "structure": {"cell": {"a": 5.319, "b": 3.466, "c": 7.907, "beta": 107.91}, "sites": [["Sc", "2e", 0.0291, 0.25, 0.3276], ["W", "2e", 0.4823, 0.25, 0.8165], ["N", "2e", 0.2062, 0.25, 0.606], ["N", "2e", 0.6291, 0.25, 0.1129], ["N", "2e", 0.783, 0.25, 0.759]], "relaxed_in": "r²SCAN", "starting_structure": "a calculated one from the Open Quantum Materials Database"}, "ground_state": {"method": "r²SCAN", "program": "our DFT code", "energy_above_hull_meV_per_atom": 4, "magnetic_order": "none"}, "notes_on_the_results": {"notes": ["VASP then ran HSE06 on five of the defect's structures and on the perfect cell, with the atoms held. Those are the states that were stable in r²SCAN or might become so, and the hybrid hasn't tested any other charge. The valence-band top is the perfect cell's highest level, moved by r²SCAN's step from its k-point to the true top, and the gap of 2.6 eV is HSE06's by our DFT code. These values leave out spin–orbit coupling, which hardly changes the ground state's gap.", "As the Fermi level rises through the gap, the defect's charge goes from +2 to 0, then −1. (+2/0) lies 1.32 eV above the valence-band top and 1.26 eV below the conduction-band bottom. It takes more than one electron at once (negative U), and there the charge +1 lies 0.30 eV higher. (0/−1) lies 2.21 eV above the valence-band top and 0.38 eV below the conduction-band bottom.", "Counting from the valence-band top, the study from r²SCAN's energies, in the same gap, has (+2/0) at 1.27 eV; (0/−1) at 2.06 eV.", "At a charge of −1, with one unpaired electron and 74% of the atoms' spin on two N, one N atom nearby moves 1.0 Å, and then has 1 N at 1.18 Å, while one other N atom moves 1.0 Å. At a charge of 0, one N atom nearby moves 1.2 Å, and then has 1 N at 1.11 Å, while one other N atom moves 1.1 Å. At a charge of +2, one N atom nearby moves 2.6 Å, into the empty site, and then has 2 N at 1.18 Å.", "At a charge of +1, HSE06 leaves a force of 1.3 eV/Å, net of any in the perfect cell, on an atom of a localised state that misses being stable by 0.30 eV, so that state might gain up to some tenths of an eV by relaxing.", "The study in r²SCAN has these doubts, which the hybrid hasn't tested. With the Fermi level at the valence-band top, N on W's site and a distant vacancy of N together cost 1.7 eV less, so there this vacancy may turn into such a pair. With the Fermi level at the conduction-band bottom, Sc on W's site and a distant vacancy of Sc together cost 0.9 eV less, so there this vacancy may turn into such a pair.", "HSE06 often makes so wide a gap too narrow, by a few tenths of an eV or, in the widest, by over 2 eV, so levels may lie further from one edge or both than is given, and one just inside the true gap may be missed."], "on_the_method": {"known_error": "This sort of defect wasn't checked systematically, but donors' levels deeper than 0.1 eV were 0.3 eV from measured ones on average, and anion vacancies' 0.5 eV."}}, "run_times": {"this_property": ["Our DFT code, r²SCAN single point (10 atoms, 72 k-points): 7 s on 4 vCPUs (AMD EPYC).", "Our DFT code, HSE06 single point with band energies (10 atoms, 72 k-points, bands at 4 k-points): 72 s on 16 vCPUs (AMD EPYC).", "Our DFT code, r²SCAN single point with band energies (10 atoms, 150 k-points, bands at 4 k-points): 8 s on 4 vCPUs (AMD EPYC).", "Our DFT code, r²SCAN DFPT Γ-point phonons, permittivity and Born charges with their ground state (10 atoms, 120 k-points, further k-points of its own for the field's response): 31 s on 16 vCPUs (AMD EPYC).", "pydefect, finite-size charge corrections, 75 runs: 2 to 4 s each on 4 vCPUs, summing to 3.5 min.", "Its runs, timed or not, include those on the perfect crystal, and the semilocal search for the defect's structures."]}}